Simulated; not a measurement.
{"formula": "Dy5Sb3", "space_group": "P6_3/mcm", "property": "relaxed structure and formation energy", "method": {"name": "r²SCAN+rVV10", "program": "our DFT code", "known_error": "On compounds with a large volume per atom in our tests, it missed measured formation enthalpies by 0.06 eV per atom and volumes by 1.7% on average. Its competing phases and elements may have used one too. Put on one zero, their energies agreed within 0.13 meV per atom in nine of ten, but about one magnetic run in fifty ended in another state."}, "notes": ["A learned potential took the relaxation's first steps, and DFT finished it. No distortion of lower symmetry was looked for, except any that an order of spins or orbitals brings, so the crystal may be unstable against one.", "The values with spin–orbit coupling rest on a further run, with no atom moved and the spins started along c. All the others leave it out. The coupling's change in the states at the Fermi level is from a coarse mesh of k-points, which in our tests left it up to 0.06 per eV per atom off.", "The hull is built from a list of measured and predicted phases of these elements, in the same method. Most of those were relaxed by a learned potential and then loosely by DFT, which in a few left the potential's cell as it was.", "The states at the Fermi level are averaged over about 0.1 eV.", "A label such as Dy1 counts that element's sites, in the structure's order.", "Dy is calculated as trivalent, with its 4f electrons held in the core, so their moment and levels are left out. Its PAW file is pslibrary's, regenerated with an added f projector that was set by agreement with VASP.", "Its values with spin–orbit coupling are our DFT code's without it, plus the changes that VASP finds in r²SCAN, since our DFT code can't add it with our PAW files that hold 4f electrons in the core."], "caution": "Some of these results are doubtful; see the notes after them.", "structure": {"cell": {"a": 8.915, "c": 6.239}, "sites": [["Dy", "4d", "1/3", "2/3", 0], ["Dy", "6g", 0.2479, 0, 0.25], ["Sb", "6g", 0.6123, 0, 0.25]], "relaxed_in": "r²SCAN+rVV10", "before_relaxation": {"source": "a calculated one from the Materials Project", "space_group": "P6_3/mcm", "cell": {"a": 9.024, "c": 6.26}, "sites": [["Dy", "4d", "1/3", "2/3", 0], ["Dy", "6g", 0.2461, 0, 0.25], ["Sb", "6g", 0.6121, 0, 0.25]]}}, "values": {"formation_energy_eV_per_atom": -1.106, "energy_above_hull_meV_per_atom": 0, "band_gap_eV": 0.0, "states_at_fermi_level_per_eV_per_atom": 0.68, "unenhanced_sommerfeld_coefficient_mJ_per_K2_per_mol_of_atoms": 1.6, "density_g_per_cm3": 9.11, "volume_Å3_per_atom": 26.84, "magnetic_order_without_4f_moments": "antiferromagnetic", "kind_of_order_is_decided_in_this_method": false, "net_moment_without_4f_moments_μB_per_formula_unit": 0.0, "formation_energy_with_spin_orbit_eV_per_atom": -1.103, "band_gap_with_spin_orbit_eV": 0.0, "states_at_fermi_level_with_spin_orbit_per_eV_per_atom": 0.68, "dimensions_of_bonding": 3, "is_polar": false, "nearest_neighbours_Å": {"Dy–Sb": 3.03, "Dy–Dy": 3.12}, "neighbours": {"Dy1": "8 Dy (2 at 3.12 and 6 at 3.76 Å) and 6 Sb at 3.17 Å", "Dy2": "5 Sb (2 at 3.03, 1 at 3.25 and 2 at 3.36 Å) and 10 Dy (4 at 3.76, 4 at 3.82 and 2 at 3.83 Å)", "Sb": "9 Dy at 3.03 to 3.36 Å"}, "shortest_distances_of_other_pairs_Å": {"Sb–Sb": 3.71}, "lowest_mixture_of_other_formulas": [{"formula": "Dy2Sb", "space_group": "I4/mmm", "share_of_atoms": 0.75, "formation_energy_eV_per_atom": -0.96, "structure_is_by_analogy": true}, {"formula": "DySb", "space_group": "Fm-3m", "share_of_atoms": 0.25, "formation_energy_eV_per_atom": -1.385, "structure_is_from": "the Materials Project"}], "energy_above_that_mixture_meV_per_atom": -40}, "notes_on_the_results": {"notes": ["Its only moments lie outside the 4f shells of Dy. The real crystal's order would be set by the 4f moments, which are left out.", "The formation energy is relative to hcp Dy (with weak ferromagnetic 5d moments in r²SCAN+rVV10; another order or stacking of that metal may lie slightly lower) and rhombohedral Sb.", "Learned potentials relaxed some other structures of this formula and put them higher, and DFT didn't calculate them, so one may still be lower. The nearest is in space group Pnma, and is estimated to lie about 15 meV per atom higher.", "The relaxed crystal is itself among the listed phases, one from the Materials Project, and the Materials Project or the COD lists a sample in its space group.", "Formation energies here have false steps from one lanthanide to the next. The energy above the hull mostly cancels these steps. These calculations overstate the lanthanides' contraction. In our r²SCAN tests against measured cells, insulators' volumes were typically 2% too large with Pr or Nd and 1 to 2% too small with Dy to Tm, against 0.5% too large with Y, La or Lu.", "The magnetic order is undecided, since the lowest states are too close to rank with confidence. DFT often gives a metal weak moments, outside its 4f shells, that the real one lacks, so this one's may not be real."]}, "run_times": {"relaxation_and_ground_state": ["Our DFT code, r²SCAN+rVV10 single point, 2 runs (16 atoms): 18 s (175 k-points, light settings) and 32 s (36 k-points, spin-polarised) on 4 vCPUs (AMD EPYC).", "Our DFT code, r²SCAN+rVV10 single point, 21 runs: from 11 s (16 atoms, 175 k-points, spin-polarised, light settings) to 3.3 min (32 atoms, 144 k-points, spin-polarised, light settings) on 16 vCPUs (AMD EPYC), summing to 23 min.", "Our DFT code, r²SCAN+rVV10 relaxation (16 atoms, 150 k-points, spin-polarised, 5 steps): 23 s on 16 vCPUs (AMD EPYC).", "Our DFT code, r²SCAN+rVV10 single point with band energies (16 atoms, 288 k-points, bands at 78 k-points, spin-polarised): 89 s on 16 vCPUs (AMD EPYC)."]}}